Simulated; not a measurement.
{"formula": "K7Fe5S10", "space_group": "C2/c", "property": "orbital make-up of the electronic states", "method": {"name": "r²SCAN+rVV10, with Löwdin's projections of the states", "program": "our DFT code", "known_error": "In our tests on 61 crystals, our DFT code and VASP agreed within 0.05 eV on a centre and 1 point on a share nine times in ten, but another choice of orbitals often changes a share by 10 to 60% of itself, and typically moves a centre by 0.1 eV, or by 0.3 for an early metal's d and 0.7 for a metal's p."}, "notes": ["Our DFT code projects the states on free atoms' orbitals, made orthogonal by Löwdin's method, and our own script averages over energy, so counts and shares are approximate.", "A shell's centre is the mean energy of the middle 80% of its filled states, over all its element's atoms, and its marks are the means around their 10% and 90% points. Its count includes its share of the bonds, so a formally empty shell has one too.", "Energies are from the valence-band top, and states are counted down to −12 eV, or −17 for K 3p and S 3p. A shell may have gaps between its marks, so its centre is a mean and needn't be a level. Weight in a distant band can pull a mark far out, and the centre too.", "The shares of the highest filled and the lowest empty state are means over any states that are degenerate with them. Those within 0.3 eV can differ, since a flatter band nearby can outweigh that state.", "The rest of the states lies in shells that aren't named, such as most elements' outer s, or in no orbital, as between the atoms. Most metals' empty p shells aren't projected on, so their neighbours' counts and shares take in part of that weight.", "The remaining notes are on the crystal's structure and ground state.", "r²SCAN's large moments can open a gap in a chalcogenide or pnictide of Fe, Co or Ni that is really a metal, as FeSe is, though a real gap may also be over twice as wide.", "r²SCAN+rVV10 can choose the wrong magnetic order, or give one to a crystal that really has none."], "caution": "The crystal's structure or ground state is in some doubt; see the notes after the results.", "values": {"filled_shells": {"K 3p": {"electrons_per_atom": 6.0, "centre_eV": -13.78, "lower_mark_eV": -14.2, "upper_mark_eV": -13.3}, "Fe 3d": {"electrons_per_atom": 6.3, "centre_eV": -3.54, "lower_mark_eV": -5.0, "upper_mark_eV": -0.7}, "S 3p": {"electrons_per_atom": 5.1, "centre_eV": -2.64, "lower_mark_eV": -4.6, "upper_mark_eV": -0.9}}, "shares_within_0.3_eV_of_the_valence_band_top_percent": {"Fe 3d": 74, "S 3p": 20, "the rest": 6}, "shares_within_0.3_eV_of_the_conduction_band_bottom_percent": {"Fe 3d": 75, "S 3p": 19, "the rest": 6}, "shares_of_the_highest_filled_state_percent": {"Fe 3d": 83, "S 3p": 11, "the rest": 6}, "shares_of_the_lowest_empty_state_percent": {"Fe 3d": 78, "S 3p": 16, "the rest": 5}}, "structure": {"cell": {"a": 27.562, "b": 11.42, "c": 7.148, "beta": 102.36}, "sites": [["K", "4e", 0, 0.1076, 0.25], ["K", "8f", 0.0765, 0.3969, 0.4346], ["K", "8f", 0.1462, 0.0241, 0.5045], ["K", "8f", 0.2204, 0.3884, 0.543], ["Fe", "4e", 0, 0.7622, 0.25], ["Fe", "8f", 0.0994, 0.2722, 0.9388], ["Fe", "8f", 0.2019, 0.2795, 0.0134], ["S", "8f", 0.031, 0.3483, 0.0116], ["S", "8f", 0.0671, 0.131, 0.7111], ["S", "8f", 0.1482, 0.4044, 0.8296], ["S", "8f", 0.1534, 0.2139, 0.2122], ["S", "8f", 0.227, 0.1346, 0.8257]], "relaxed_in": "r²SCAN+rVV10", "starting_structure": "a calculated one from the Materials Project"}, "ground_state": {"method": "r²SCAN+rVV10", "program": "our DFT code", "energy_above_hull_meV_per_atom": 4, "magnetic_order": "antiferromagnetic"}, "notes_on_the_results": {"notes": ["The highest energy at which K 3p holds most of the states is −13.38 eV, and the next band begins 0.05 eV above that.", "The remaining notes are on the crystal's structure and ground state.", "In its magnetic order, a distortion shifts atoms by up to 0.08 Å, which is averaged out in the structure that is given."]}, "run_times": {"this_property": ["Our DFT code, r²SCAN+rVV10 single point with density of states (44 atoms, 45 k-points, 288-point k-mesh for the density of states, spin-polarised): 34 min on 16 vCPUs (AMD EPYC)."]}}